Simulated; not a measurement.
{"formula": "K3VF6", "space_group": "C2/m", "property": "electric field gradients and quadrupole couplings", "method": {"name": "r²SCAN+U (U = 1 eV on V)", "program": "dft", "known_error": "In our tests on 74 crystals, none a known magnet or with a U, 83 quadrupole couplings lay typically 10% from the measured ones, but small ones can be far off, and in four salts with nearly degenerate d orbitals Fe's Mössbauer splittings were mostly 1.6 to 3 times too large."}, "notes": ["The gradients are for atoms at rest. Vzz is the tensor's principal value of largest size. A coupling is the size of eQVzz/h, for the isotope's tabulated quadrupole moment Q (Stone, IAEA, INDC(NDS)-0833, 2021). A site's number counts its element's sites in the structure's order.", "The gradients are those of the magnetic state, whose order, uneven filling of the orbitals or slight distortion can give a site a gradient or an asymmetry that the structure's symmetry forbids. Where it makes a site's atoms differ, the largest is given. An NQR line leaves out the hyperfine field of that order, which would split it.", "The remaining notes are on the crystal's structure and ground state.", "In our tests on five chlorides and bromides, the gap in r²SCAN with a U was up to 1.5 eV too narrow. We have tested no fluoride, whose gap may be several eV too narrow.", "r²SCAN+U can choose the wrong magnetic order, or give one to a crystal that really has none.", "With a U, an order of the d orbitals can distort a crystal far more than it really does."], "caution": "Some of these results are doubtful; see the notes after them.", "values": {"sites": {"K1": {"Vzz_1e21_V_per_m2": -1.61, "asymmetry": 0.03, "isotope": "39K", "quadrupole_coupling_size_MHz": 2.35, "highest_NQR_line_MHz": 1.17}, "K2": {"Vzz_1e21_V_per_m2": -1.15, "asymmetry": 0.81, "isotope": "39K", "quadrupole_coupling_size_MHz": 1.68, "highest_NQR_line_MHz": 0.925}, "V": {"Vzz_1e21_V_per_m2": 8.37, "asymmetry": 0.34, "Vzz_axis": "at 51° to its shortest bond (to F)", "isotope": "51V", "quadrupole_coupling_size_MHz": 10.5, "highest_NQR_line_MHz": 2.23}, "F1": {"Vzz_1e21_V_per_m2": 5.29, "asymmetry": 0.25}, "F2": {"Vzz_1e21_V_per_m2": 5.07, "asymmetry": 0.33}}}, "structure": {"cell": {"a": 10.429, "b": 6.074, "c": 6.266, "beta": 123.52}, "sites": [["K", "2a", 0, 0, 0], ["K", "4i", 0.241, 0, 0.7279], ["V", "2d", 0, 0.5, 0.5], ["F", "4i", 0.2918, 0, 0.1943], ["F", "8j", 0.0577, 0.2744, 0.347]], "relaxed_in": "r²SCAN+U (U = 1 eV on V)", "starting_structure": "a calculated one from the Materials Cloud three-dimensional crystals database, as copied in the data set Massive Atomic Diversity"}, "ground_state": {"method": "r²SCAN+U", "program": "dft", "energy_above_hull_meV_per_atom": 5, "magnetic_order": "ferromagnetic", "kind_of_order_is_decided_in_this_method": false}, "notes_on_the_results": {"notes": ["By Löwdin's projections, V's d orbitals hold 3.09 electrons, and dxy + dx²−y² − (dxz + dyz)/2 − dz² is +0.56, with z along the axis of Vzz. These counts move charge from anions to cations, so they compare only between sites with like neighbours, and to about 0.03 electron. A positive imbalance makes Vzz more positive, but uneven p orbitals, which aren't counted, often outweigh it.", "Where the asymmetry is near 1, Vzz's sign and axis say little.", "The remaining notes are on the crystal's structure and ground state.", "The crystal's relaxation moved far from the starting structure.", "The crystal's relaxation began in space group Fm-3m with 10 atoms in the primitive cell, and didn't keep that symmetry.", "The crystal lies 5 meV per atom above another structure of this formula, one built by analogy in space group P2_1/c.", "The magnetic order is undecided, since the lowest states are too close to rank with confidence.", "The electrons with a U may settle in several states, and this is the lowest that a search found in this cell."]}, "run_times": {"this_property": ["r²SCAN+U single point with electric field gradients (10 atoms, 6×6×6 k-mesh, spin-polarised): 15 s on 16 vCPUs (AMD EPYC).", "r²SCAN+U single point (10 atoms, 6×6×6 k-mesh, spin-polarised): 22 s on 16 vCPUs (AMD EPYC).", "Together these used 9.9 vCPU-minutes."]}}